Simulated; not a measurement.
{"formula": "LaInTeO6", "space_group": "P312", "property": "relaxed structure and formation energy", "method": {"name": "r²SCAN", "program": "dft", "known_error": "On oxides and halides in our tests, it missed measured formation enthalpies by 0.07 eV per atom and volumes by 1% on average. Its competing phases and elements may have used one too. Put on one zero, their energies agreed within 0.13 meV per atom in nine of ten, but about one magnetic run in fifty ended in another state."}, "notes": ["A learned potential took the relaxation's first steps, and DFT finished it. No distortion of lower symmetry was looked for, except any that an order of spins or orbitals brings, so the crystal may be unstable against one.", "The values with spin–orbit coupling rest on a further run, with no atom moved. All the others leave it out.", "The hull is built from a list of measured and predicted phases of these elements, in the same method. Most of those were relaxed by a learned potential and then loosely by DFT, which in a few left the potential's cell as it was.", "Our list of phases has no other structure of this formula, so none was compared.", "The gap in r²SCAN is typically 20 to 30% too narrow, by our tests."], "structure": {"cell": {"a": 5.402, "c": 5.137}, "sites": [["La", "1a", 0, 0, 0], ["In", "1d", "1/3", "2/3", 0.5], ["Te", "1f", "2/3", "1/3", 0.5], ["O", "6l", 0.38, 0.0317, 0.7144]], "relaxed_in": "r²SCAN", "before_relaxation": {"source": "a calculated one from the Alexandria database", "space_group": "P312", "cell": {"a": 5.459, "c": 5.158}, "sites": [["La", "1a", 0, 0, 0], ["In", "1d", "1/3", "2/3", 0.5], ["Te", "1f", "2/3", "1/3", 0.5], ["O", "6l", 0.3782, 0.0314, 0.7166]]}}, "values": {"formation_energy_eV_per_atom": -2.148, "energy_above_hull_meV_per_atom": 13, "cohesive_energy_eV_per_atom": 5.0, "band_gap_eV": 3.6, "gap_is_direct": false, "least_direct_gap_eV": 3.69, "density_g_per_cm3": 6.11, "volume_Å3_per_atom": 14.42, "magnetic_order": "none", "formation_energy_with_spin_orbit_eV_per_atom": -2.14, "band_gap_with_spin_orbit_eV": 3.59, "least_direct_gap_with_spin_orbit_eV": 3.68, "dimensions_of_bonding": 3, "is_polar": false, "nearest_neighbours_Å": {"Te–O": 1.93, "In–O": 2.16, "La–O": 2.46}, "neighbours": {"La": "6 O at 2.46 Å [LaO₆ octahedron, angles 87 to 97°]", "In": "6 O at 2.16 Å [InO₆ octahedron, angles 76 to 96°]", "Te": "6 O at 1.93 Å [TeO₆ octahedron]", "O": "1 Te at 1.93 Å, 1 In at 2.16 Å (Te–O–In 99°) and 1 La at 2.46 Å"}, "lowest_mixture_of_other_formulas": [{"formula": "In2TeO6", "space_group": "P321", "share_of_atoms": 0.5, "formation_energy_eV_per_atom": -1.581, "structure_is_from": "the Materials Project"}, {"formula": "La2TeO6", "space_group": "P2_12_12_1", "share_of_atoms": 0.5, "formation_energy_eV_per_atom": -2.741, "structure_is_from": "the Materials Project"}], "energy_above_that_mixture_meV_per_atom": 13}, "notes_on_the_results": {"notes": ["Through its 6 O, La shares corners with 6 In and 6 Te. Through its 6 O, In shares edges with 3 Te, and corners with 6 La. Through its 6 O, Te shares edges with 3 In, and corners with 6 La.", "The formation energy is relative to double hcp La, tetragonal In, trigonal Te and O₂ molecules.", "No moments survive from a start with parallel spins.", "The band gap is indirect, from a point near k = (0.66, −0.31, 0.18) to Γ. The least direct gap lies at Γ. Here k is in the reciprocal axes of the conventional cell."]}, "run_times": {"relaxation_and_ground_state": ["The learned potential PET-MAD, first guess at the structure, which DFT may not use (9 atoms): 13 s on 4 vCPUs (Intel Xeon).", "r²SCAN single point, 3 runs (9 atoms): from 6 s (4×4×4 k-mesh) to 10 s (392 k-points) on 4 vCPUs (AMD EPYC), summing to 26 s.", "r²SCAN relaxation (9 atoms, 81 k-points, 5 steps): 12 s on 4 vCPUs (AMD EPYC).", "r²SCAN single point with band energies, 3 runs (9 atoms, 81 k-points): from 8 s (bands at 12 k-points) to 11 s (bands at 66 k-points) on 4 vCPUs (AMD EPYC), summing to 28 s.", "r²SCAN+SOC single point with band energies (9 atoms, 4×4×4 k-mesh, bands at 11 k-points): 19 s on 4 vCPUs (AMD EPYC).", "Together these used 6.5 vCPU-minutes."]}}